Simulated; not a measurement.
{"material": "amorphous Hf₆₀Y₂₂Al₁₈ oxynitride with 20% N", "nominal_atomic_percent": {"Al": 6.83, "Hf": 22.76, "N": 12.41, "O": 49.66, "Y": 8.34}, "how_its_cells_were_made": "The learned potential PET-MAD-S 1.6 cooled 6 melts of about 100 atoms (starting temperature 4200 to 4500 K) at 92 to 99 K/ps, with its pressure corrected to DFT's, to 45% of their starting temperature, and then to 300 K in a few ps. VASP, in r²SCAN+rVV10 without spin, then relaxed each glass's atoms and volume at 0 K. Springs kept the hot anions from pairing. So fast a quench leaves more disorder than a real glass has, and the composition may really crystallise or unmix.", "cell": "Number 5 of 6. One cell's values scatter about the glass's.", "atoms_in_the_cell": {"Al": 7, "Hf": 22, "N": 12, "O": 50, "Y": 9}, "structure": {"method": "A learned potential's quench, last relaxed in r²SCAN+rVV10 by our DFT code.", "cubic_cell_side_angstrom": 10.906, "positions_angstrom": {"Al": [[5.94, 9.93, 9.53], [1.34, 10.5, 3.11], [8.77, 4.88, 3.42], [10.5, 5.27, 9.0], [7.01, 4.7, 10.9], [9.62, 6.2, 6.4], [8.62, 9.48, 10.66]], "Hf": [[0.92, 3.22, 3.99], [0.32, 8.56, 9.12], [6.23, 2.36, 7.57], [7.26, 7.74, 3.17], [8.63, 2.32, 10.24], [2.49, 6.12, 10.76], [4.36, 10.5, 7.25], [6.91, 4.94, 5.8], [3.01, 1.81, 1.99], [4.62, 7.7, 5.69], [1.68, 5.37, 6.17], [10.08, 8.86, 5.68], [0.11, 0.17, 0.22], [5.31, 7.37, 0.25], [6.39, 2.57, 2.44], [9.43, 0.24, 7.98], [5.16, 2.17, 10.48], [4.36, 5.17, 7.98], [6.33, 10.55, 1.76], [2.24, 6.88, 2.72], [7.6, 7.09, 8.28], [6.74, 10.57, 5.2]], "N": [[6.23, 6.69, 1.81], [5.48, 9.45, 0.31], [5.19, 4.01, 6.41], [5.52, 0.98, 6.11], [2.15, 1.22, 3.89], [10.74, 9.66, 7.43], [4.96, 1.18, 1.57], [5.64, 0.75, 9.01], [10.35, 8.95, 10.91], [3.35, 7.71, 0.95], [1.85, 3.35, 5.88], [9.15, 0.22, 10.01]], "O": [[10.89, 1.6, 7.81], [3.18, 5.31, 1.67], [8.2, 5.34, 7.41], [1.56, 3.21, 2.07], [1.99, 7.67, 9.51], [8.88, 6.54, 2.81], [8.82, 9.09, 3.97], [8.19, 1.85, 8.15], [0.89, 4.95, 10.12], [8.59, 10.78, 6.02], [10.45, 2.04, 5.08], [8.01, 9.27, 1.42], [4.32, 5.93, 9.92], [6.05, 9.47, 3.52], [6.97, 6.25, 10.03], [4.52, 3.04, 3.33], [6.8, 3.36, 9.66], [5.73, 3.9, 1.0], [10.02, 3.72, 3.06], [2.09, 0.02, 1.42], [0.67, 6.42, 1.47], [9.05, 5.1, 5.15], [7.25, 0.95, 3.49], [7.5, 8.99, 9.28], [7.55, 3.04, 6.08], [1.5, 5.31, 4.11], [4.45, 3.17, 8.73], [9.58, 3.82, 9.2], [8.6, 7.69, 6.55], [2.96, 1.05, 7.3], [4.49, 9.19, 8.8], [2.43, 4.74, 8.12], [0.28, 10.26, 4.66], [5.98, 9.2, 6.39], [6.35, 6.67, 4.64], [5.88, 6.59, 7.3], [9.83, 6.92, 8.89], [7.07, 4.24, 3.59], [0.15, 7.11, 5.75], [1.34, 10.43, 9.69], [7.31, 1.5, 0.84], [3.41, 9.3, 5.98], [10.82, 5.1, 7.24], [10.61, 10.75, 2.21], [3.1, 2.17, 10.74], [10.55, 2.14, 0.2], [1.37, 8.69, 2.95], [3.84, 6.99, 3.98], [3.38, 6.42, 6.59], [8.47, 4.08, 0.77]], "Y": [[9.53, 3.24, 6.89], [9.42, 0.6, 3.83], [10.26, 8.21, 2.08], [3.12, 9.59, 10.73], [10.75, 4.2, 1.03], [2.2, 2.66, 8.74], [4.95, 5.3, 2.94], [3.86, 2.42, 5.33], [1.15, 0.72, 6.1]]}}, "density": {"method": "The volume that VASP's r²SCAN+rVV10 gave after the learned potential's quench.", "known_error": "It was 4% from the measured density (root mean square) in 45 oxide glasses and dense films.", "g_per_cm3": 7.53}, "thermal_conductivity": {"method": "Calculated by the harmonic theory of Allen and Feldman, in r²SCAN+rVV10 without spin, by our plane-wave PAW DFT code. That relaxed the cell's atoms again at its volume, to 0.003 eV/Å, and found its force constants by perturbation theory, at 500 eV and Γ. They were interpolated to 4×4×4 wavevectors, with the long-ranged forces of the Born charges. A mode's diffusivity sums its couplings to the others by the heat flux, and we gave that sum's delta function a Gaussian's standard deviation of 1.2 meV, which is four spacings of the lower half of the modes. The modes have Bose–Einstein statistics, and the structure is frozen at every temperature. Anharmonicity, the long free paths of sound waves, any electrons' heat and a film's interfaces are left out.", "known_error": "It usually reads low, and it failed its check on films. For about 55 bulk oxide glasses at room temperature, it gave a median 0.8 of the measured value, and 0.65 to 1.1 for eight in ten. About a quarter of those were measured as diffusivities, which we multiplied by our own heat capacities. For 19 oxide and nitride films the median was 0.8 too, but that range was 0.5 to 1.6, and it predicted the changes between one laboratory's films no better than assuming none. In–Zn and In–Ga–Zn oxides read 0.45 to 0.75, and no oxide of Hf or Zr could be checked. Other temperatures are nearly unchecked, and the cold values can be much lower still, as Si₃N₄'s was at 100 K.", "at_300_k_w_per_m_k": 0.762, "along_x_y_and_z_at_300_k_w_per_m_k": [0.744, 0.75, 0.793], "by_temperature_w_per_m_k": {"100 K": 0.379, "150 K": 0.52, "200 K": 0.627, "250 K": 0.705, "300 K": 0.762, "400 K": 0.834, "500 K": 0.873, "600 K": 0.897}}, "dielectric_response": {"method": "Perturbation theory in r²SCAN+rVV10 by our DFT code, on a shifted 2×2×2 mesh, with the ions' part from the harmonic modes at Γ. One soft mode can dominate that part in a cell.", "known_error": "These weren't themselves checked against measurements. In 356 oxide cells both constants were a median 2% above those of a method in VASP, whose static constant erred by about 25% against measured oxides. That one was 1.6 to 1.8 times too high for five of nine films with much La or Zr, and only 0.4 to 0.6 of the four highest measured constants, those of Nb₂O₅, SrTa₂O₆, LaLuO₃ and a bismuth borate.", "electronic_dielectric_constant": 4.44, "static_dielectric_constant": 20.0, "mean_born_charges_e": {"Al": 2.85, "Hf": 4.68, "N": -2.96, "O": -2.44, "Y": 3.82}}, "run_times": ["r²SCAN+rVV10 relaxation, perturbation theory with a field and Allen–Feldman sums in our DFT code (100 atoms): 891 s on 16 vCPUs (AMD EPYC)."]}